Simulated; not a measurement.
{"formula": "PtSn2", "space_group": "Fm-3m", "property": "Bader charges", "method": {"name": "r²SCAN, with Bader's analysis of the density", "program": "our DFT code", "known_error": "In our tests on over 100 crystals, our DFT code's and VASP's mean charges of an element differed by 0.01 e in the median, and by about 0.3 e at most, in perchlorates, where our DFT code's match a calculation with all the electrons."}, "notes": ["A Bader charge is not an oxidation state: in a salt it's usually smaller, and in an alloy it also counts how the atoms share the space.", "Our own script averages the atoms' charges, and gives any maximum of the density on a bond between two like atoms of a non-metal or metalloid to those atoms.", "Electrons between the atoms, as in an electride, count as an atom's unless the density has a maximum there.", "The values leave out spin–orbit coupling."], "structure": {"cell": {"a": 6.48}, "sites": [["Pt", "4a", 0, 0, 0], ["Sn", "8c", 0.25, 0.25, 0.25]], "relaxed_in": "r²SCAN", "starting_structure": "a measured one from the Crystallography Open Database"}, "values": {"mean_charges_e": {"Pt": -1.29, "Sn": 0.64}, "mean_basin_volumes_Å3": {"Pt": 24.8, "Sn": 21.6}}, "ground_state": {"method": "r²SCAN", "program": "our DFT code", "energy_above_hull_meV_per_atom": 0, "magnetic_order": "none"}, "run_times": {"this_property": ["Our DFT code, r²SCAN single point with Bader charges (3 atoms, 15×15×15 k-mesh): 6 s on 4 vCPUs (AMD EPYC)."]}}